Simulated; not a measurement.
{"formula": "Ti3V3Au2", "space_group": "Pmm2", "property": "magnetic ground state among collinear orders", "method": {"name": "r²SCAN", "program": "dft", "known_error": "On metals of V to Ni other than oxides and halides in our tests, it told rightly whether a magnet has a net moment or is an antiferromagnet in 82 of 96, made strong magnets' net moments 14% too large on average, and gave moments to 13 of 22 that have no magnetic order. Its competing phases and elements may have used any of our builds. Put on one zero, their energies agreed within 0.13 meV per atom in nine of ten, but about one magnetic run in fifty ended in another state."}, "notes": ["The moments are spins alone, and a site's is that within a sphere whose radius is about 0.4 of its atom's shortest bond.", "A label such as Ti1 counts that element's sites, in the structure's order.", "The values with spin–orbit coupling rest on a further run, with no atom moved and the spins started along c. All the others leave it out.", "The polarisation is averaged over about 0.1 eV.", "Moments that are too large can reverse the polarisation's sign, as they do in iron.", "In our tests r²SCAN made most magnetic metals' net moments too large, a few by over half. A weak moment can be several times too large, and even a large one may not be real.", "r²SCAN's large moments on V made several metals' volumes over 5% too large in our tests."], "caution": "Some of these results are doubtful; see the notes after them.", "structure": {"cell": {"a": 4.985, "b": 5.001, "c": 4.987}, "sites": [["Ti", "1a", 0, 0, 0], ["Ti", "2h", 0.5, 0.2492, 0.2608], ["V", "1a", 0, 0, 0.4992], ["V", "2f", 0.2494, 0.5, 0.7463], ["Au", "1b", 0, 0.5, 0.2493], ["Au", "1c", 0.5, 0, 0.7585]], "relaxed_in": "r²SCAN", "starting_structure": "a calculated one from the Open Quantum Materials Database"}, "values": {"magnetic_order": "ferrimagnetic", "kind_of_order_is_decided_in_this_method": false, "net_moment_μB_per_formula_unit": 0.71, "magnetisation_T": 0.066, "site_moments_μB": {"Ti1": -0.14, "Ti2": -0.04, "V1": 0.96, "V2": [1.5, -1.6]}, "spin_polarisation_at_fermi_level_percent": 10, "with_spin_orbit": {"sizes_of_spin_moments_μB": {"V": {"from": 0.97, "to": 1.58}}, "net_spin_moment_μB_per_formula_unit": 0.71}, "without_it_on_the_same_k_points": {"sizes_of_spin_moments_μB": {"V": {"from": 0.96, "to": 1.59}}, "net_spin_moment_μB_per_formula_unit": 0.7}, "list_of_orders": [{"order": "the ground state's order (spins opposed in all of the V2–V2 pairs at 2.48 Å, half of the V1–V2 pairs at 3.03 Å and none of the V1–V1 pairs at 4.99 Å)", "energy_meV_per_magnetic_atom": -51}, {"order": "spins opposed in all of the V2–V2 pairs at 2.48 Å, half of the V1–V2 pairs at 3.03 Å and half of the V1–V1 pairs at 4.99 Å", "energy_meV_per_magnetic_atom": -32}, {"order": "spins opposed in half of the V2–V2 pairs at 2.48 Å, all of the V1–V2 pairs at 3.03 Å and half of the V1–V1 pairs at 4.99 Å", "energy_meV_per_magnetic_atom": -32}, {"order": "spins opposed in none of the V2–V2 pairs at 2.48 Å, all of the V1–V2 pairs at 3.03 Å and none of the V1–V1 pairs at 4.99 Å (0.7 to 1.3 μB on V)", "energy_meV_per_magnetic_atom": 0}]}, "ground_state": {"method": "r²SCAN", "program": "dft", "energy_above_hull_meV_per_atom": 6}, "notes_on_the_results": {"notes": ["By their coarse meshes of k-points, the list's energies can be several meV off.", "The magnetic order is undecided, since most of the net moment is that of V spins, alone or in chains or layers, on which the other spins' couplings largely cancel, and no order was obtained that differs only in that these alternate. The values are for the one that ends lowest. Spins are opposed in all of the V2–V2 pairs at 2.49 Å and in half of the V1–V2 pairs at 3.05 Å.", "This is the lowest state found from 18 collinear starts. The list's distances and energies, per V, are from rougher runs with fewer k-points, on the structure relaxed from parallel spins. With the two compared states relaxed and with the full k-points, this state lies 56 meV per V below the state that parallel spins led to. Some spins of a parallel start turned over by themselves, so there is no relaxed parallel state to compare with. The list leaves out further states, from −32 up."]}}